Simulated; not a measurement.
{"formula": "Ca4NiAu", "space_group": "C2/c", "property": "magnetic ground state among collinear orders", "method": {"name": "r²SCAN", "program": "dft", "known_error": "On metals of V to Ni other than oxides and halides in our tests, it told rightly whether a magnet has a net moment or is an antiferromagnet in 82 of 96, made strong magnets' net moments 14% too large on average, and gave moments to 13 of 22 that have no magnetic order. Its competing phases and elements may have used any of our builds. Put on one zero, their energies agreed within 0.13 meV per atom in nine of ten, but about one magnetic run in fifty ended in another state."}, "notes": ["The moments are spins alone, and a site's is that within a sphere whose radius is about 0.4 of its atom's shortest bond.", "The values with spin–orbit coupling rest on a further run, with no atom moved and the spins started along c. All the others leave it out.", "Plain r²SCAN's moments in the antiferromagnetic metals that we tested were about right where the measured ones are large, but 1 to 2 μB too high where those are about 2 μB or less. Plain r²SCAN also gives moments, small or large, to many metals that have no magnetic order."], "caution": "Some of these results are doubtful; see the notes after them.", "structure": {"cell": {"a": 9.285, "b": 13.572, "c": 6.525, "beta": 123.82}, "sites": [["Ca", "8f", 0.1236, 0.1775, 0.0949], ["Ca", "8f", 0.2049, 0.4417, 0.2728], ["Ni", "4e", 0, 0.0024, 0.25], ["Au", "4e", 0, 0.6347, 0.25]], "relaxed_in": "r²SCAN", "starting_structure": "a calculated one from the Alexandria database"}, "values": {"magnetic_order": "antiferromagnetic", "kind_of_order_is_decided_in_this_method": false, "net_moment_μB_per_formula_unit": 0.0, "site_moments_μB": {"Ni": [0.22, -0.22]}, "with_spin_orbit": {"sizes_of_spin_moments_μB": {"Ni": 0.21}}, "without_it_on_the_same_k_points": {"sizes_of_spin_moments_μB": {"Ni": 0.22}}, "list_of_orders": [{"order": "the ground state's order (spins opposed in half of the Ni–Ni pairs at 7.78 Å)", "energy_meV_per_magnetic_atom": -0.8}, {"order": "parallel spins", "energy_meV_per_magnetic_atom": 0}, {"order": "spins opposed in all of the Ni–Ni pairs at 7.78 Å", "energy_meV_per_magnetic_atom": 0.0}, {"order": "no moments", "energy_meV_per_magnetic_atom": 2.8}]}, "ground_state": {"method": "r²SCAN", "program": "dft", "energy_above_hull_meV_per_atom": 64}, "notes_on_the_results": {"notes": ["By their coarse meshes of k-points, the list's energies can be several meV off.", "The magnetic order is undecided, since the lowest states are too close to rank with confidence. The values are for one of them. Spins are parallel out to 6.53 Å, and opposed in half of the Ni–Ni pairs at 7.78 Å and in all at 7.83 Å. The spins form alternating (110) layers, 6.7 Å apart. DFT often gives a metal weak moments that the real one lacks, so this one's may not be real.", "This is the lowest state found from ten collinear starts. The list's distances and energies, per Ni, are from rougher runs with fewer k-points, on the structure relaxed from parallel spins. With the full k-points, and relaxed only where that promised a gain, this state lies 0.6 meV per Ni below parallel spins. Relaxing this order promised next to no gain, so its structure is the one to which the parallel start relaxed."]}}